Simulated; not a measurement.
{"formula": "TbMnSi", "space_group": "Pnma", "property": "magnetic moments under pressure", "method": {"name": "r²SCAN, from cells of slightly less and more volume with the shape and atoms relaxed, at 0 K", "program": "our DFT code", "known_error": "In our tests of r²SCAN on three strongly magnetic metals, the net moment's fall with pressure was within 12% of the measured one in two of them, but three times too small in YFe₂, and in 29 crystals whose d ln m/d ln V was 1 or more, another meta-GGA found no magnetic order in half, and typically differed by a factor of two in the rest; none of those tests used our PAW files with 4f in the core."}, "notes": ["r²SCAN can give V, Cr or Mn moments that are too large, or that the real metal lacks, and may then make it far too soft. In one test, on ten metals in which a third or more of the atoms were of those elements and had at least 1 μB, three bulk moduli were 24 to 43% below the measured ones, and the rest within 18%.", "The remaining notes are on the crystal's structure and ground state.", "A real form can lie above another if it is made at high pressure or temperature. DFT can also misrank two forms, as r²SCAN puts rutile above anatase, and hcp Co above bcc.", "Tb is calculated as trivalent, with its 4f electrons held in the core, so their moment and levels are left out. Its PAW file is pslibrary's, regenerated with an added f projector that was set by agreement with VASP.", "r²SCAN can give a metal moments that are too large, or that the real one lacks, and can choose the wrong order.", "r²SCAN's large moments on Mn made several metals' volumes over 5% too large in our tests."], "caution": "The crystal's structure or ground state is in some doubt; see the notes after the results.", "structure": {"cell": {"a": 7.005, "b": 4.141, "c": 7.955}, "sites": [["Tb", "4c", 0.0164, 0.25, 0.1846], ["Mn", "4c", 0.1457, 0.25, 0.5624], ["Si", "4c", 0.2805, 0.25, 0.8874]], "relaxed_in": "r²SCAN", "starting_structure": "a measured one from the Crystallography Open Database"}, "values": {"log_moment_slope_with_log_volume": 0.67, "hydrostatic_bulk_modulus_GPa": 82.9}, "ground_state": {"method": "r²SCAN", "program": "our DFT code", "energy_above_hull_meV_per_atom": 12, "magnetic_order_without_4f_moments": "antiferromagnetic"}, "notes_on_the_results": {"notes": ["With 2% less and more volume (steps of 0.02 in ln V), and the shape and atoms relaxed, in the same magnetic order, the pressure changes by +1.73 and −1.59 GPa, which is a bulk modulus of 82.9 GPa. Each 1% of volume changes a by 0.28%, b by 0.23% and c by 0.50%.", "The integral of the spin density's size, which is 1.45 μB per atom, changes by −1.37% when squeezed and by +1.31% when stretched, so d ln m/d ln V is 0.67.", "The remaining notes are on the crystal's structure and ground state.", "The crystal lies 12 meV per atom above another structure of this formula, a measured one (COD 1540847) in space group P4/nmm."]}, "run_times": {"this_property": ["Our DFT code, r²SCAN relaxation in a fixed cell, 6 runs (12 atoms, 400 k-points, spin-polarised): from 54 s (2 steps) to 2.4 min (4 steps) on 16 vCPUs, summing to 9.1 min."]}}